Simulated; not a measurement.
{"formula": "NbCrMn", "space_group": "Imma", "property": "electric field gradients and quadrupole couplings", "method": {"name": "r²SCAN", "program": "dft", "known_error": "In our tests on 74 crystals, none a known magnet or with a U, 83 quadrupole couplings lay typically 10% from the measured ones, but small ones can be far off, and in four salts with nearly degenerate d orbitals Fe's Mössbauer splittings were mostly 1.6 to 3 times too large."}, "notes": ["The gradients are for atoms at rest. Vzz is the tensor's principal value of largest size. A coupling is the size of eQVzz/h, for the isotope's tabulated quadrupole moment Q (Stone, IAEA, INDC(NDS)-0833, 2021).", "The remaining notes are on the crystal's structure and ground state.", "r²SCAN puts the magnetic metals Cr, Fe and Co too low in energy beside many of their compounds, so one that has been made can seem unstable, most of all where that element is among its competing phases.", "r²SCAN can give a metal moments that are too large, or that the real one lacks, and can choose the wrong order."], "caution": "Some of these results are doubtful; see the notes after them.", "values": {"sites": {"Nb": {"Vzz_1e21_V_per_m2": -1.64, "asymmetry": 0.16, "Vzz_axis": "at 15° to its shortest bond (to Cr)", "isotope": "93Nb", "quadrupole_coupling_size_MHz": 12.7, "highest_NQR_line_MHz": 2.11}, "Cr": {"Vzz_1e21_V_per_m2": -1.44, "asymmetry": 0.55, "isotope": "53Cr", "quadrupole_coupling_size_MHz": 5.21, "highest_NQR_line_MHz": 2.74}, "Mn": {"Vzz_1e21_V_per_m2": -1.71, "asymmetry": 0.77, "isotope": "55Mn", "quadrupole_coupling_size_MHz": 13.6, "highest_NQR_line_MHz": 3.75}}}, "structure": {"cell": {"a": 4.832, "b": 5.021, "c": 6.887}, "sites": [["Nb", "4e", 0, 0.25, 0.6252], ["Cr", "4c", 0.25, 0.25, 0.25], ["Mn", "4a", 0, 0, 0]], "relaxed_in": "r²SCAN", "starting_structure": "a calculated one from the Alexandria database"}, "ground_state": {"method": "r²SCAN", "program": "dft", "energy_above_hull_meV_per_atom": 92, "magnetic_order": "antiferromagnetic"}, "notes_on_the_results": {"notes": ["By Löwdin's projections, Nb's d orbitals hold 4.35 electrons, and dxy + dx²−y² − (dxz + dyz)/2 − dz² is −0.06, with z along the axis of Vzz. These counts move charge from anions to cations, so they compare only between sites with like neighbours, and to about 0.03 electron. A positive imbalance makes Vzz more positive, but uneven p orbitals, which aren't counted, often outweigh it.", "At Cr and Mn, a coarser mesh of k-points may change the gradient by up to a quarter, or by 0.04 × 10²¹ V/m² where it is small.", "The gradients are those of the magnetic state, whose order, uneven filling of the orbitals or slight distortion can give a site a gradient or an asymmetry that the structure's symmetry forbids. Where it makes a site's atoms differ, the largest is given. Vzz runs from −1.44 to −1.23 at Cr. An NQR line leaves out the hyperfine field of that order, which would split it.", "The remaining notes are on the crystal's structure and ground state.", "In its magnetic order, a distortion strains the crystal by up to 0.6%, which is averaged out in the structure that is given."]}, "run_times": {"this_property": ["r²SCAN single point with electric field gradients, 2 runs (12 atoms, spin-polarised): 34 s (500 k-points) and 94 s (1,183 k-points) on 16 vCPUs (AMD EPYC).", "r²SCAN single point (12 atoms, 500 k-points, spin-polarised): 43 s on 16 vCPUs (AMD EPYC).", "Together these used 46 vCPU-minutes."]}}